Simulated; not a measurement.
{"pair": "K–Ir", "atomic_numbers": [19, 77], "series": ["Short-range repulsion between K and another atom", "Short-range repulsion between Ir and another atom"], "about": "The energy of two neutral atoms as they're pushed together, over that of the separate atoms in the same method. It sets how an ion scatters and slows in plasma etching, sputtering and implantation. Each value is that of the lowest electronic state found with the nuclei at rest. A real collision can be too fast to stay in that state, and can eject electrons, and in a solid the neighbours change the last few eV.", "method": "All-electron calculations in PySCF, spin-unrestricted, with scalar relativity (spin-free X2C), Gaussian nuclei, density fitting and no spin–orbit coupling. The basis is Dyall's uncontracted all-electron triple-zeta one, to which we added even-tempered diffuse functions, and d and f functions in its gaps. It has no counterpoise correction. Of the functionals, r²SCAN is the main one, and only ωB97M-V has a term for dispersion.", "search": "At each distance r²SCAN searched the spins and the numbers of filled σ, π, δ and φ orbitals, in the like double-zeta basis, with real orbitals and the symmetry C2v. It moved one electron at a time, tried the neighbouring distances' configurations and orbitals, and tried opposite spins on the two atoms. The other methods ranked up to twelve of its configurations within 2 eV of its lowest, in that basis. Its own lowest few and each of theirs were then run in the triple-zeta basis, where each method gives its lowest. They all start from r²SCAN's orbitals, so they can miss a state that it puts higher or lacks, as where Hartree–Fock would part the two spins further, or slide into another of the same symmetry. No solution's stability was tested, so one may be a saddle point, and too high. For each free atom, up to eight within 2 eV were run in every method. A d-block atom was also run from every high-spin filling of its s and d orbitals, and of their hybrids. Under about 100 eV, Hartree–Fock then made a like search of its own for the pair, and gives the lower of its two results. MP2 and CCSD(T) weren't run on that search's states.", "correlated_methods": "CCSD(T) is unrestricted MP2 in the triple-zeta basis, plus the difference between CCSD(T) and MP2 in the double-zeta one, without its highest empty orbitals. For the pair it's the lowest over the configurations that are lowest in r²SCAN, ωB97M-V or MP2. A run with an amplitude over 0.6 has broken down, and isn't counted, for the pair or for an atom. CCSD(T) also needs the same Hartree–Fock determinant in both bases. So under 100 eV it isn't given where a jump in the difference between their MP2 correlation energies suggests otherwise, as at about 0.2% of points. MP2 and CCSD(T) correlate the outer 40 of the 96 electrons, and are given only at distances where a gap still lies between those and the rest. In MP2 tests of four heavy pairs that freeze shallow shells, that raised the repulsion by up to 4% at 20 to 110 eV, and by up to 16% at a few eV.", "formulas": "ZBL, Kr–C and Molière aren't calculations of this pair. They're the general screened Coulomb formulas that simulators of sputtering and implantation use, with the last two on Firsov's screening length, as in SDTrimSP's manual (Mutzke et al., report IPP 2019-02).", "numerical_checks": "A sample of 89 pairs was searched again, about twice as widely. Atoms with open d shells are the hardest to search, and there is one such atom in 39 of those pairs, and two in 14. Of the sample's 1845 distances, the second search was over 0.05 eV lower at 5 (at worst by 0.08 eV, for Mg–La at 2.2 Å, or 4% of its energy of 2.11 eV), and the first at 4 (at worst by 0.12 eV, for Br–Zr at 2 Å, or 7.1% of its energy of -1.67 eV). At 24 test geometries of 12 pairs, a much finer grid, exact integrals on the same density, and dropping fewer nearly dependent functions each moved r²SCAN's repulsion by at most 0.004 eV, and at most 0.7%.", "lab_check": "This sort of pair hasn't been checked against measurements, which we have only for pairs of noble gases. Pairs of noble gases missed our check against 26 curves of 14 pairs, which were fitted to the scattering of fast beams between 1954 and 1974, and mostly come from one review (Leonas, Sov. Phys. Usp. 15, 266 (1973)). At the middles of those curves, from 0.4 to 78 eV, r²SCAN's closest approach is off by a mean 5.4% (the mark was 5%, the signed mean is +3.7% and the worst 13%), CCSD(T)'s by 5.4% and the ZBL formula's by 9.7%. In its changes between pairs, of a mean 0.61 Å, r²SCAN is off by 21% (the mark was a third), with the right sign in 219 of the 222 over 0.1 Å.", "doubts": ["All the methods lack spin–orbit coupling, which is strong in Ir. In rough tests of six pairs with W, Pt, Pb or Bi (smeared r²SCAN without spin, in the double-zeta basis), it raised the repulsion by 8 to 48% at 2 to 5 eV, and moved it by up to 5% near 35 eV, and by at most 0.6% over 200 eV. So the last few eV are probably too low, and the free atom's spin needn't be the real one's.", "Some of these results are doubtful; see the notes after them."], "free_atoms_in_r²SCAN": {"K": {"spin": 1, "highest_filled_level_eV": -2.59}, "Ir": {"spin": 3, "highest_filled_level_eV": -5.71}}, "energies_eV": [{"distance_Å": 0.3, "r²SCAN": 8392.5, "LDA": 8374.1, "PBE0": 8388.2, "ωB97M-V": 8392.0, "Hartree–Fock": 8397.7, "ZBL": 9078.7, "Kr–C": 8440.9, "Molière": 8971.8}, {"distance_Å": 0.35, "r²SCAN": 5626.3, "LDA": 5610.2, "PBE0": 5623.0, "ωB97M-V": 5626.3, "Hartree–Fock": 5632.6, "ZBL": 6090.6, "Kr–C": 5642.5, "Molière": 6275.5}, {"distance_Å": 0.4, "r²SCAN": 3880.7, "LDA": 3866.8, "PBE0": 3878.1, "ωB97M-V": 3880.7, "Hartree–Fock": 3886.8, "MP2": 3881.2, "CCSD(T)": 3882.9, "ZBL": 4228.6, "Kr–C": 3894.9, "Molière": 4526.4}, {"distance_Å": 0.45, "r²SCAN": 2732.2, "LDA": 2720.7, "PBE0": 2730.5, "ωB97M-V": 2732.4, "Hartree–Fock": 2737.9, "MP2": 2730.6, "CCSD(T)": 2732.8, "ZBL": 3017.5, "Kr–C": 2759.2, "Molière": 3336.9}, {"distance_Å": 0.5, "r²SCAN": 1970.6, "LDA": 1960.7, "PBE0": 1969.5, "ωB97M-V": 1971.1, "Hartree–Fock": 1976.8, "MP2": 1968.3, "CCSD(T)": 1970.8, "ZBL": 2201.9, "Kr–C": 1997.1, "Molière": 2499.8}, {"distance_Å": 0.6, "r²SCAN": 1095.8, "LDA": 1087.9, "PBE0": 1095.4, "ωB97M-V": 1096.7, "Hartree–Fock": 1103.1, "MP2": 1093.7, "CCSD(T)": 1096.4, "ZBL": 1235.4, "Kr–C": 1101.6, "Molière": 1451.4}, {"distance_Å": 0.7, "r²SCAN": 641.1, "LDA": 634.5, "PBE0": 641.1, "ωB97M-V": 642.2, "Hartree–Fock": 649.0, "MP2": 639.4, "CCSD(T)": 642.0, "ZBL": 730.5, "Kr–C": 640.7, "Molière": 869.6}, {"distance_Å": 0.8, "r²SCAN": 378.8, "LDA": 373.4, "PBE0": 378.9, "ωB97M-V": 379.8, "Hartree–Fock": 386.2, "MP2": 376.8, "CCSD(T)": 379.5, "ZBL": 449.1, "Kr–C": 387.3, "Molière": 532.4}, {"distance_Å": 0.9, "r²SCAN": 227.1, "LDA": 222.7, "PBE0": 227.3, "ωB97M-V": 228.2, "Hartree–Fock": 234.2, "MP2": 225.0, "CCSD(T)": 227.8, "ZBL": 284.7, "Kr–C": 240.9, "Molière": 331.3}, {"distance_Å": 1.0, "r²SCAN": 139.3, "LDA": 135.5, "PBE0": 139.6, "ωB97M-V": 140.3, "Hartree–Fock": 146.1, "MP2": 137.3, "CCSD(T)": 140.1, "ZBL": 185.0, "Kr–C": 153.1, "Molière": 208.7}, {"distance_Å": 1.1, "r²SCAN": 86.98, "LDA": 83.59, "PBE0": 87.25, "ωB97M-V": 87.95, "Hartree–Fock": 93.6, "MP2": 85.25, "CCSD(T)": 87.83, "ZBL": 122.9, "Kr–C": 98.86, "Molière": 132.9}, {"distance_Å": 1.2, "r²SCAN": 54.58, "LDA": 51.52, "PBE0": 54.84, "ωB97M-V": 55.53, "Hartree–Fock": 60.99, "MP2": 53.15, "CCSD(T)": 55.49, "ZBL": 83.27, "Kr–C": 64.63, "Molière": 85.27}, {"distance_Å": 1.3, "r²SCAN": 33.95, "LDA": 31.16, "PBE0": 34.2, "ωB97M-V": 34.84, "Hartree–Fock": 40.06, "MP2": 32.74, "CCSD(T)": 34.84, "ZBL": 57.4, "Kr–C": 42.66, "Molière": 55.11}, {"distance_Å": 1.4, "r²SCAN": 20.69, "LDA": 18.14, "PBE0": 20.92, "ωB97M-V": 21.5, "Hartree–Fock": 26.42, "MP2": 19.62, "CCSD(T)": 21.52, "ZBL": 40.21, "Kr–C": 28.37, "Molière": 35.83}, {"distance_Å": 1.5, "r²SCAN": 12.24, "LDA": 9.894, "PBE0": 12.45, "ωB97M-V": 12.95, "Hartree–Fock": 17.57, "MP2": 11.27, "CCSD(T)": 12.97, "ZBL": 28.59, "Kr–C": 18.99, "Molière": 23.41}, {"distance_Å": 1.6, "r²SCAN": 6.976, "LDA": 4.804, "PBE0": 7.17, "ωB97M-V": 7.568, "Hartree–Fock": 11.93, "MP2": 6.076, "CCSD(T)": 7.61, "ZBL": 20.6, "Kr–C": 12.78, "Molière": 15.37}, {"distance_Å": 1.8, "r²SCAN": 1.995, "LDA": 0.1, "PBE0": 2.158, "ωB97M-V": 2.374, "Hartree–Fock": 5.961, "MP2": 1.181, "CCSD(T)": 2.434, "ZBL": 11.08, "Kr–C": 5.857, "Molière": 6.697}, {"distance_Å": 2.0, "r²SCAN": -0.116, "LDA": -1.349, "PBE0": 0.196, "ωB97M-V": 0.39, "Hartree–Fock": 3.067, "MP2": -0.087, "CCSD(T)": 0.464, "ZBL": 6.201, "Kr–C": 2.721, "Molière": 2.955}, {"distance_Å": 2.2, "r²SCAN": -1.156, "LDA": -2.125, "PBE0": -0.834, "ωB97M-V": -0.707, "Hartree–Fock": 1.555, "MP2": -1.002, "CCSD(T)": -0.711, "ZBL": 3.579, "Kr–C": 1.277, "Molière": 1.317}], "closest_approach": {"about": "The turning point of a head-on collision with that energy in the centre-of-mass frame, by interpolating each method's energies.", "values": [{"energy_eV": 1, "distance_Å": {"r²SCAN": 1.876, "LDA": 1.738, "PBE0": 1.9, "ωB97M-V": 1.924, "MP2": 1.819, "CCSD(T)": 1.933, "ZBL": 2.697, "Kr–C": 2.265, "Molière": 2.269}, "formulas'_errors_in_%_of_r²SCAN's_distance": {"ZBL": 43.8, "Kr–C": 20.8, "Molière": 20.9}, "of_the_methods_but_Hartree–Fock": {"spread_in_%_of_r²SCAN's_distance": 10.4, "against_ZBL": "all stop the atoms closer together"}}, {"energy_eV": 3, "distance_Å": {"r²SCAN": 1.742, "LDA": 1.654, "PBE0": 1.75, "ωB97M-V": 1.762, "Hartree–Fock": 2.007, "MP2": 1.694, "CCSD(T)": 1.765, "ZBL": 2.266, "Kr–C": 1.974, "Molière": 1.996}, "formulas'_errors_in_%_of_r²SCAN's_distance": {"ZBL": 30.1, "Kr–C": 13.3, "Molière": 14.6}, "of_the_methods_but_Hartree–Fock": {"spread_in_%_of_r²SCAN's_distance": 6.4, "against_ZBL": "all stop the atoms closer together"}}, {"energy_eV": 10, "distance_Å": {"r²SCAN": 1.537, "LDA": 1.498, "PBE0": 1.54, "ωB97M-V": 1.549, "Hartree–Fock": 1.649, "MP2": 1.52, "CCSD(T)": 1.549, "ZBL": 1.835, "Kr–C": 1.662, "Molière": 1.703}, "formulas'_errors_in_%_of_r²SCAN's_distance": {"ZBL": 19.4, "Kr–C": 8.2, "Molière": 10.8}, "of_the_methods_but_Hartree–Fock": {"spread_in_%_of_r²SCAN's_distance": 3.3, "against_ZBL": "all stop the atoms closer together"}}, {"energy_eV": 30, "distance_Å": {"r²SCAN": 1.325, "LDA": 1.307, "PBE0": 1.327, "ωB97M-V": 1.331, "Hartree–Fock": 1.369, "MP2": 1.318, "CCSD(T)": 1.331, "ZBL": 1.486, "Kr–C": 1.386, "Molière": 1.442}, "formulas'_errors_in_%_of_r²SCAN's_distance": {"ZBL": 12.1, "Kr–C": 4.6, "Molière": 8.8}, "of_the_methods_but_Hartree–Fock": {"spread_in_%_of_r²SCAN's_distance": 1.8, "against_ZBL": "all stop the atoms closer together"}}, {"energy_eV": 100, "distance_Å": {"r²SCAN": 1.07, "LDA": 1.063, "PBE0": 1.071, "ωB97M-V": 1.072, "Hartree–Fock": 1.085, "MP2": 1.066, "CCSD(T)": 1.072, "ZBL": 1.152, "Kr–C": 1.097, "Molière": 1.164}, "formulas'_errors_in_%_of_r²SCAN's_distance": {"ZBL": 7.7, "Kr–C": 2.5, "Molière": 8.8}, "of_the_methods_but_Hartree–Fock": {"spread_in_%_of_r²SCAN's_distance": 0.9, "against_ZBL": "all stop the atoms closer together"}}, {"energy_eV": 300, "distance_Å": {"r²SCAN": 0.845, "LDA": 0.842, "PBE0": 0.845, "ωB97M-V": 0.846, "Hartree–Fock": 0.85, "MP2": 0.844, "CCSD(T)": 0.846, "ZBL": 0.888, "Kr–C": 0.853, "Molière": 0.921}, "formulas'_errors_in_%_of_r²SCAN's_distance": {"ZBL": 5.1, "Kr–C": 0.9, "Molière": 9.0}, "of_the_methods_but_Hartree–Fock": {"spread_in_%_of_r²SCAN's_distance": 0.5, "against_ZBL": "all stop the atoms closer together"}}, {"energy_eV": 1000, "distance_Å": {"r²SCAN": 0.617, "LDA": 0.615, "PBE0": 0.617, "ωB97M-V": 0.617, "Hartree–Fock": 0.618, "MP2": 0.616, "CCSD(T)": 0.617, "ZBL": 0.639, "Kr–C": 0.617, "Molière": 0.672}, "formulas'_errors_in_%_of_r²SCAN's_distance": {"ZBL": 3.7, "Kr–C": 0.1, "Molière": 9.0}, "of_the_methods_but_Hartree–Fock": {"spread_in_%_of_r²SCAN's_distance": 0.3, "against_ZBL": "all stop the atoms closer together"}}, {"energy_eV": 3000, "distance_Å": {"r²SCAN": 0.4363, "LDA": 0.4358, "PBE0": 0.4362, "ωB97M-V": 0.4363, "Hartree–Fock": 0.4366, "MP2": 0.4362, "CCSD(T)": 0.4363, "ZBL": 0.4509, "Kr–C": 0.4375, "Molière": 0.4681}, "formulas'_errors_in_%_of_r²SCAN's_distance": {"ZBL": 3.3, "Kr–C": 0.3, "Molière": 7.3}, "of_the_methods_but_Hartree–Fock": {"spread_in_%_of_r²SCAN's_distance": 0.1, "against_ZBL": "all stop the atoms closer together"}}]}, "momentum_transfer_cross_section": {"about": "The classical scattering integral of 1 − cos θ over the impact area, at that energy in the centre-of-mass frame, by our own quadrature. A calculated curve counts only where it's positive, so the pair's attraction is left out. The nuclear stopping is the energy that the moving atom loses to one at rest, integrated over the impact area, and so is that area times half its loss in a head-on collision. It's for the elements' mean masses, and leaves out electronic stopping.", "values": [{"energy_eV": 100, "area_Å²": {"r²SCAN": 4.14, "LDA": 4.08, "PBE0": 4.14, "ωB97M-V": 4.16, "MP2": 4.11, "CCSD(T)": 4.15, "ZBL": 4.86, "Kr–C": 4.37, "Molière": 4.84}, "formulas'_errors_in_%_of_r²SCAN's_area": {"ZBL": 17.4, "Kr–C": 5.6, "Molière": 17.1}, "nuclear_stopping": {"K on Ir": {"energy_in_the_laboratory_eV": 120, "eV_Å²": {"r²SCAN": 140.0, "ZBL": 164.0}}, "Ir on K": {"energy_in_the_laboratory_eV": 592, "eV_Å²": {"r²SCAN": 688.0, "ZBL": 808.0}}}}, {"energy_eV": 300, "area_Å²": {"r²SCAN": 2.64, "LDA": 2.63, "PBE0": 2.65, "ωB97M-V": 2.65, "MP2": 2.63, "CCSD(T)": 2.65, "ZBL": 2.96, "Kr–C": 2.72, "Molière": 3.13}, "formulas'_errors_in_%_of_r²SCAN's_area": {"ZBL": 11.8, "Kr–C": 2.9, "Molière": 18.4}, "nuclear_stopping": {"K on Ir": {"energy_in_the_laboratory_eV": 361, "eV_Å²": {"r²SCAN": 268.0, "ZBL": 300.0}}, "Ir on K": {"energy_in_the_laboratory_eV": 1775, "eV_Å²": {"r²SCAN": 1320.0, "ZBL": 1470.0}}}}, {"energy_eV": 1000, "area_Å²": {"r²SCAN": 1.48, "LDA": 1.47, "PBE0": 1.48, "ωB97M-V": 1.48, "MP2": 1.48, "CCSD(T)": 1.48, "ZBL": 1.59, "Kr–C": 1.48, "Molière": 1.75}, "formulas'_errors_in_%_of_r²SCAN's_area": {"ZBL": 7.5, "Kr–C": 0.0, "Molière": 18.5}, "nuclear_stopping": {"K on Ir": {"energy_in_the_laboratory_eV": 1203, "eV_Å²": {"r²SCAN": 500.0, "ZBL": 538.0}}, "Ir on K": {"energy_in_the_laboratory_eV": 5916, "eV_Å²": {"r²SCAN": 2460.0, "ZBL": 2640.0}}}}, {"energy_eV": 3000, "area_Å²": {"r²SCAN": 0.772, "LDA": 0.77, "PBE0": 0.772, "ωB97M-V": 0.772, "MP2": 0.771, "CCSD(T)": 0.772, "ZBL": 0.826, "Kr–C": 0.775, "Molière": 0.909}, "formulas'_errors_in_%_of_r²SCAN's_area": {"ZBL": 7.0, "Kr–C": 0.4, "Molière": 17.7}, "nuclear_stopping": {"K on Ir": {"energy_in_the_laboratory_eV": 3610, "eV_Å²": {"r²SCAN": 783.0, "ZBL": 837.0}}, "Ir on K": {"energy_in_the_laboratory_eV": 17749, "eV_Å²": {"r²SCAN": 3850.0, "ZBL": 4120.0}}}}]}, "electronic_states": {"about": "In r²SCAN. The screening is the energy as a share of the bare nuclei's repulsion. The spin is the excess of electrons with one spin over those with the other, or 2S. Where S² is well over S(S + 1), the determinant mixes several spin states, and its spin needn't be the true ground state's. Other methods' spins are given where their lowest configuration's differs. A dipole is positive if the second atom's end is. The next configuration's energy is over the lowest's, and is given only where one that was run lies within 1 eV. It has to differ in its numbers of σ, π, δ or φ electrons, or of doubly filled orbitals.", "values": [{"distance_Å": 0.3, "screening": 0.12, "electrons": "36 σ, 40 π, 16 δ, 4 φ", "spin": 0, "S²": 0.0, "highest_filled_level_eV": -4.1, "dipole_D": 4.39, "starts_tried": 10}, {"distance_Å": 0.35, "screening": 0.0935, "electrons": "36 σ, 40 π, 16 δ, 4 φ", "spin": 0, "S²": 0.0, "highest_filled_level_eV": -4.05, "dipole_D": 3.81, "starts_tried": 11}, {"distance_Å": 0.4, "screening": 0.0737, "electrons": "36 σ, 40 π, 16 δ, 4 φ", "spin": 0, "S²": 0.0, "highest_filled_level_eV": -3.77, "dipole_D": 3.32, "next_configuration_eV": 0.99, "starts_tried": 12}, {"distance_Å": 0.45, "screening": 0.0584, "electrons": "36 σ, 40 π, 16 δ, 4 φ", "spin": 0, "S²": 0.0, "highest_filled_level_eV": -3.56, "dipole_D": 2.28, "starts_tried": 12}, {"distance_Å": 0.5, "screening": 0.0468, "electrons": "36 σ, 40 π, 16 δ, 4 φ", "spin": 0, "S²": 0.0, "highest_filled_level_eV": -3.42, "dipole_D": 0.9, "starts_tried": 8}, {"distance_Å": 0.6, "screening": 0.0312, "electrons": "36 σ, 40 π, 16 δ, 4 φ", "spin": 0, "S²": 0.0, "highest_filled_level_eV": -3.39, "dipole_D": 0.04, "starts_tried": 8}, {"distance_Å": 0.7, "screening": 0.0213, "electrons": "36 σ, 40 π, 16 δ, 4 φ", "spin": 0, "S²": 0.0, "highest_filled_level_eV": -3.7, "dipole_D": -0.63, "starts_tried": 6}, {"distance_Å": 0.8, "screening": 0.0144, "electrons": "36 σ, 40 π, 16 δ, 4 φ", "spin": 0, "S²": 0.0, "highest_filled_level_eV": -4.9, "dipole_D": -0.71, "starts_tried": 6}, {"distance_Å": 0.9, "screening": 0.0097, "electrons": "36 σ, 40 π, 16 δ, 4 φ", "spin": 0, "S²": 0.0, "highest_filled_level_eV": -6.37, "dipole_D": 0.47, "starts_tried": 5}, {"distance_Å": 1.0, "screening": 0.00661, "electrons": "36 σ, 40 π, 16 δ, 4 φ", "spin": 0, "S²": 0.0, "highest_filled_level_eV": -6.27, "dipole_D": 1.21, "starts_tried": 5}, {"distance_Å": 1.1, "screening": 0.00454, "electrons": "36 σ, 40 π, 16 δ, 4 φ", "spin": 0, "S²": 0.0, "highest_filled_level_eV": -5.86, "dipole_D": 1.35, "starts_tried": 5}, {"distance_Å": 1.2, "screening": 0.00311, "electrons": "36 σ, 40 π, 16 δ, 4 φ", "spin": 0, "S²": 0.0, "highest_filled_level_eV": -5.6, "dipole_D": 1.08, "starts_tried": 6}, {"distance_Å": 1.3, "screening": 0.00209, "electrons": "36 σ, 40 π, 16 δ, 4 φ", "spin": 0, "S²": 0.0, "highest_filled_level_eV": -5.43, "dipole_D": 0.56, "starts_tried": 7}, {"distance_Å": 1.4, "screening": 0.00138, "electrons": "36 σ, 40 π, 16 δ, 4 φ", "spin": 0, "S²": 0.0, "highest_filled_level_eV": -5.31, "dipole_D": -0.09, "starts_tried": 10}, {"distance_Å": 1.5, "screening": 0.000872, "electrons": "36 σ, 40 π, 16 δ, 4 φ", "spin": 0, "S²": 0.0, "highest_filled_level_eV": -4.77, "dipole_D": -0.8, "starts_tried": 12}, {"distance_Å": 1.6, "screening": 0.00053, "electrons": "36 σ, 40 π, 16 δ, 4 φ", "spin": 0, "S²": 0.0, "highest_filled_level_eV": -4.25, "dipole_D": -1.52, "starts_tried": 12}, {"distance_Å": 1.8, "screening": 0.00017, "electrons": "36 σ, 40 π, 16 δ, 4 φ", "spin": 0, "S²": 0.0, "highest_filled_level_eV": -3.53, "dipole_D": -2.92, "spin_in_other_methods": {"Hartree–Fock": 2}, "next_configuration_eV": 0.33, "starts_tried": 16}, {"distance_Å": 2.0, "screening": -1.1e-05, "electrons": "37 σ, 40 π, 15 δ, 4 φ", "spin": 2, "S²": 2.02, "highest_filled_level_eV": -4.28, "dipole_D": -5.96, "spin_in_other_methods": {"MP2": 0}, "next_configuration_eV": 0.71, "starts_tried": 17}, {"distance_Å": 2.2, "screening": -0.000121, "electrons": "37 σ, 40 π, 15 δ, 4 φ", "spin": 2, "S²": 2.02, "highest_filled_level_eV": -4.16, "dipole_D": -6.66, "next_configuration_eV": 0.64, "starts_tried": 17}]}, "convergence_with_the_basis": [{"distance_Å": 0.45, "r²SCAN_eV": {"double_zeta": 2757.6, "triple_zeta": 2732.2, "quadruple_zeta": 2729.0}, "triple_over_quadruple_in_%": 0.1}, {"distance_Å": 0.9, "r²SCAN_eV": {"double_zeta": 233.4, "triple_zeta": 227.1, "quadruple_zeta": 226.2}, "triple_over_quadruple_in_%": 0.4}, {"distance_Å": 1.3, "r²SCAN_eV": {"double_zeta": 35.68, "triple_zeta": 33.95, "quadruple_zeta": 33.7}, "triple_over_quadruple_in_%": 0.7}, {"distance_Å": 1.8, "r²SCAN_eV": {"double_zeta": 2.38, "triple_zeta": 1.995, "quadruple_zeta": 1.947}, "triple_over_quadruple_in_%": 2.5}], "against_VASP": {"about": "How close VASP's PAW files can come. These are other runs than those above: r²SCAN without spin and with Fermi smearing of 0.3 eV, for the pair and its atoms, so that both codes treat spin and occupations alike. The values are free energies. VASP had its PBE-made files, a cubic box of 11 Å and the stated cutoff. Its error is against PySCF with all electrons, and includes those of its frozen cores, its overlapping spheres, its cutoff and its box, and that of PySCF's basis. The box's reached 3.5% in tests with Cs, at 3 eV. VASP's error is given as a percentage only where the all-electron repulsion is over 3 eV. A null is a run that didn't converge or finish, as VASP's may not where its spheres overlap far.", "values": [{"distance_Å": 1.0, "all_electrons_eV": 138.8, "VASP_eV": {"K_pv and Ir at 400 eV": 101.1, "K_sv and Ir at 400 eV": 100.3, "K_sv_GW and Ir_sv_GW at 900 eV": 166.0}, "error_in_%": {"K_pv and Ir at 400 eV": -27.2, "K_sv and Ir at 400 eV": -27.7, "K_sv_GW and Ir_sv_GW at 900 eV": 19.6}}, {"distance_Å": 1.1, "all_electrons_eV": 86.46, "VASP_eV": {"K_pv and Ir at 400 eV": 67.18, "K_sv and Ir at 400 eV": 62.85, "K_sv_GW and Ir_sv_GW at 900 eV": 103.8}, "error_in_%": {"K_pv and Ir at 400 eV": -22.3, "K_sv and Ir at 400 eV": -27.3, "K_sv_GW and Ir_sv_GW at 900 eV": 20.1}}, {"distance_Å": 1.2, "all_electrons_eV": 54.05, "VASP_eV": {"K_pv and Ir at 400 eV": 44.57, "K_sv and Ir at 400 eV": 41.61, "K_sv_GW and Ir_sv_GW at 900 eV": 63.58}, "error_in_%": {"K_pv and Ir at 400 eV": -17.5, "K_sv and Ir at 400 eV": -23.0, "K_sv_GW and Ir_sv_GW at 900 eV": 17.6}}, {"distance_Å": 1.3, "all_electrons_eV": 33.42, "VASP_eV": {"K_pv and Ir at 400 eV": 29.4, "K_sv and Ir at 400 eV": 28.6, "K_sv_GW and Ir_sv_GW at 900 eV": 38.05}, "error_in_%": {"K_pv and Ir at 400 eV": -12.0, "K_sv and Ir at 400 eV": -14.4, "K_sv_GW and Ir_sv_GW at 900 eV": 13.8}}, {"distance_Å": 1.4, "all_electrons_eV": 20.16, "VASP_eV": {"K_pv and Ir at 400 eV": 19.15, "K_sv and Ir at 400 eV": 19.11, "K_sv_GW and Ir_sv_GW at 900 eV": 22.14}, "error_in_%": {"K_pv and Ir at 400 eV": -5.0, "K_sv and Ir at 400 eV": -5.2, "K_sv_GW and Ir_sv_GW at 900 eV": 9.8}}, {"distance_Å": 1.5, "all_electrons_eV": 11.7, "VASP_eV": {"K_pv and Ir at 400 eV": 12.21, "K_sv and Ir at 400 eV": 12.02, "K_sv_GW and Ir_sv_GW at 900 eV": 12.43}, "error_in_%": {"K_pv and Ir at 400 eV": 4.3, "K_sv and Ir at 400 eV": 2.7, "K_sv_GW and Ir_sv_GW at 900 eV": 6.2}}, {"distance_Å": 1.6, "all_electrons_eV": 6.404, "VASP_eV": {"K_pv and Ir at 400 eV": 7.523, "K_sv and Ir at 400 eV": 7.072, "K_sv_GW and Ir_sv_GW at 900 eV": 6.63}, "error_in_%": {"K_pv and Ir at 400 eV": 17.5, "K_sv and Ir at 400 eV": 10.4, "K_sv_GW and Ir_sv_GW at 900 eV": 3.5}}, {"distance_Å": 1.8, "all_electrons_eV": 1.239, "VASP_eV": {"K_pv and Ir at 400 eV": 2.357, "K_sv and Ir at 400 eV": 1.762, "K_sv_GW and Ir_sv_GW at 900 eV": 1.272}}, {"distance_Å": 2.0, "all_electrons_eV": -0.588, "VASP_eV": {"K_pv and Ir at 400 eV": 0.116, "K_sv and Ir at 400 eV": -0.32, "K_sv_GW and Ir_sv_GW at 900 eV": -0.56}}, {"distance_Å": 2.2, "all_electrons_eV": -1.385, "VASP_eV": {"K_pv and Ir at 400 eV": -0.996, "K_sv and Ir at 400 eV": -1.253, "K_sv_GW and Ir_sv_GW at 900 eV": -1.357}}]}, "notes_on_the_results": {"doubts": ["At 1.5, 1.6 Å MP2 is over 1.5 eV and over 10% from CCSD(T), so its second order isn't enough there."]}, "run_times": ["a free atom's levels in PySCF, in r²SCAN and then Hartree–Fock, to choose its frozen core, 2 runs (1 atoms): 3 to 10 s each on 16 vCPUs (AMD EPYC).", "all-electron runs of a free atom in PySCF: a search of its configurations in r²SCAN, and then LDA, PBE0, ωB97M-V, Hartree–Fock, MP2 and CCSD(T), 2 runs (1 atoms): 12 to 357 s each on 16 vCPUs (AMD EPYC).", "all-electron runs of the pair at each distance in PySCF: a search of its configurations in r²SCAN, and then LDA, PBE0, ωB97M-V, Hartree–Fock, MP2 and CCSD(T) (2 atoms): 3,657 s on 32 vCPUs (Intel Xeon).", "a search of the pair's configurations, in all-electron Hartree–Fock in PySCF (2 atoms): 3,285 s on 16 vCPUs (AMD EPYC).", "all-electron runs of a free atom in PySCF, from each high-spin filling of its s and d orbitals: r²SCAN, LDA, PBE0, ωB97M-V, Hartree–Fock, MP2 and CCSD(T) (1 atoms): 958 s on 16 vCPUs (AMD EPYC).", "all-electron r²SCAN single points without spin in PySCF, of the pair and its atoms (2 atoms): 227 s on 16 vCPUs (Intel Xeon)."]}